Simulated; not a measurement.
{"formula": "ScHfAl", "space_group": "I4mm", "property": "relaxed structure and formation energy", "method": {"name": "r²SCAN", "program": "dft", "known_error": "On alloys and other crystals with few anions or none in our tests, it missed measured formation enthalpies by 0.05 eV per atom and volumes by 1.5% on average. Its competing phases and elements may have used any of our builds. Put on one zero, their energies agreed within 0.13 meV per atom in nine of ten, but about one magnetic run in fifty ended in another state."}, "notes": ["A learned potential took the relaxation's first steps, and DFT finished it. No distortion of lower symmetry was looked for, except any that an order of spins or orbitals brings, so the crystal may be unstable against one.", "The values with spin–orbit coupling rest on a further run, with no atom moved. All the others leave it out.", "The hull is built from a list of measured and predicted phases of these elements, in the same method. Most of those were relaxed by a learned potential and then loosely by DFT, which in a few left the potential's cell as it was.", "In our tests the cohesive energies of 22 transition metals missed by 0.4 eV per atom on average, and a compound carries its elements' errors in proportion.", "The states at the Fermi level are averaged over about 0.1 eV.", "The formation energy is relative to hcp Sc (ferromagnetic in r²SCAN, unlike the real metal; the moments lower that metal by about 40 meV per Sc atom), hcp Hf and fcc Al.", "Our list of phases has no other structure of this formula, so none was compared."], "structure": {"cell": {"a": 3.153, "c": 12.345}, "sites": [["Sc", "2a", 0, 0, 0], ["Hf", "2a", 0, 0, 0.3198], ["Al", "2a", 0, 0, 0.6634]], "relaxed_in": "r²SCAN", "before_relaxation": {"source": "a calculated one from the Alexandria database", "space_group": "I4mm", "cell": {"a": 3.148, "c": 12.437}, "sites": [["Sc", "2a", 0, 0, 0], ["Hf", "2a", 0, 0, 0.3198], ["Al", "2a", 0, 0, 0.663]]}}, "values": {"formation_energy_eV_per_atom": -0.289, "energy_above_hull_meV_per_atom": 73, "cohesive_energy_eV_per_atom": 4.95, "band_gap_eV": 0.0, "states_at_fermi_level_per_eV_per_atom": 0.69, "unenhanced_sommerfeld_coefficient_mJ_per_K2_per_mol_of_atoms": 1.63, "density_g_per_cm3": 6.78, "volume_Å3_per_atom": 20.46, "magnetic_order": "none", "formation_energy_with_spin_orbit_eV_per_atom": -0.29, "band_gap_with_spin_orbit_eV": 0.0, "states_at_fermi_level_with_spin_orbit_per_eV_per_atom": 0.69, "dimensions_of_bonding": 3, "is_polar": true, "nearest_neighbours_Å": {"Hf–Al": 2.95, "Sc–Al": 3.01}, "neighbours": {"Sc": "4 Al at 3.01 Å, 4 Hf at 3.15 Å and 4 Sc at 3.15 Å [cuboctahedron]", "Hf": "4 Al at 2.95 Å, 4 Sc at 3.15 Å and 4 Hf at 3.15 Å [cuboctahedron]", "Al": "4 Hf at 2.95 Å, 4 Sc at 3.01 Å and 4 Al at 3.15 Å [cuboctahedron]"}, "lowest_mixture_of_other_formulas": [{"formula": "Hf4Al3", "space_group": "P6/mmm", "share_of_atoms": 0.52, "formation_energy_eV_per_atom": -0.446, "structure_is_from": "the Materials Project"}, {"formula": "Sc3Al", "space_group": "P6_3/mmc", "share_of_atoms": 0.441, "formation_energy_eV_per_atom": -0.295, "structure_is_from": "the Materials Project"}, {"formula": "ScHf15", "space_group": "P-6m2", "share_of_atoms": 0.038, "formation_energy_eV_per_atom": -0.004, "structure_is_by_analogy": true}], "energy_above_that_mixture_meV_per_atom": 73}, "notes_on_the_results": {"notes": ["No lower state came from starting with parallel or opposed spins."]}, "run_times": {"relaxation_and_ground_state": ["The learned potential PET-MAD, first guess at the structure, which DFT may not use (3 atoms): 11 s on 4 vCPUs (Intel Xeon).", "r²SCAN single point, 9 runs: from 6 s (3 atoms, 576 k-points, light settings) to 29 s (6 atoms, 288 k-points, spin-polarised, light settings) on 4 vCPUs (AMD EPYC), summing to 1.9 min.", "r²SCAN relaxation (3 atoms, 576 k-points, 6 steps): 15 s on 4 vCPUs (AMD EPYC).", "r²SCAN relaxation (3 atoms, 3,456 k-points, 6 steps): 16 s on 16 vCPUs (AMD EPYC).", "r²SCAN single point with band energies (3 atoms, 800 k-points, bands at 313 k-points): 15 s on 4 vCPUs (AMD EPYC).", "r²SCAN single point with density of states (3 atoms, 3,087 k-points): 20 s on 4 vCPUs (AMD EPYC).", "r²SCAN+SOC single point with density of states (3 atoms, 3,087 k-points): 15 s on 16 vCPUs (AMD EPYC).", "Together these used 20 vCPU-minutes."]}}